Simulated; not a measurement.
{"material": "amorphous Al₆₀Hf₂₀Si₂₀ oxide", "family": "amorphous high-κ oxides", "design": {"base": "Al", "second": "Si", "second_percent": 20, "third": "Hf", "third_percent": 20, "fourth": null, "fourth_percent": 0, "nitrogen": 0}, "nominal_atomic_percent": {"Al": 22.22, "Hf": 7.41, "O": 62.96, "Si": 7.41}, "method": "One cell of this glass, which learned potentials quenched from the melt and DFT then relaxed. One cell's values scatter about the glass's. Springs kept the hot anions from pairing. So fast a quench leaves more disorder than a real glass has, and the composition may really crystallise or unmix. VASP then calculated the cells in r²SCAN+rVV10 at one k-point, without spin. A cell counts as relaxed if no force is over 0.15 eV/Å. A learned potential proposes how the ions follow a strain or a field, and directions in which it slides are pinned. That can leave one cell's modulus a fifth too high. The moduli are Voigt's averages, an upper bound. Neighbours are counted within 1.32 times the cation's usual distance to its three nearest anions, and their means are over the cations. The mean bond length averages each kind of bond's median. The formation energy is from the elements' crystals and molecules, whose runs had their own cutoff and k-meshes, with no correction. The electrons' responses are plain r²SCAN's. The spectrum is of independent electrons on a finer mesh, with the empty bands raised by HSE06's shift. Tauc's line is fitted where α is 30,000 to 200,000 per cm, and no gap is given where it ends well below the cells' lowest transitions. The index is at 633 nm, from ε∞ in a finite field, with that spectrum's dispersion.", "check_against_measurements": {"summary": "Against measurements on dense films and bulk glasses of oxides and oxynitrides, this method's mean error, and its root-mean-square error in a change, were: density 1% low and 5% (45 cases); Young's modulus 18% low and 21% (29 cases); index 1% high and 3% (34 cases); dielectric constant κ 3% low and 37% (76 cases); Tauc gap 13% low and 23% (31 cases, and 1 with no value). Over amorphous materials of all sorts, they were 1% high and 2% for 50 bond lengths, and 1% high and 13% for 53 coordination numbers. No formation energy or thermal conductivity was compared.", "properties": {"density": {"bar": "met", "least_change_taken_as_resolved": "12%"}, "Young's modulus": {"bar": "missed, with an error in a change of 21% (23% among films), against a bar of 11% and 64% for predicting no change", "least_change_taken_as_resolved": "26%"}, "refractive index": {"bar": "missed, with an error in a change of 4.1% among films, against a bar of 3.5% and 19% for predicting no change", "least_change_taken_as_resolved": "7%"}, "dielectric constant κ": {"bar": "missed, with an error in a change of 37% (45% among films), against a bar of 15% and 90% for predicting no change", "least_change_taken_as_resolved": "57%"}, "Tauc gap": {"bar": "missed, with an error in a change of 23%, against a bar of 9% and 39% for predicting no change", "least_change_taken_as_resolved": "26%"}, "mean bond length": {"bar": "missed, with an error in a change of 2.7% among films, against a bar of 2% and 22% for predicting no change", "least_change_taken_as_resolved": "4%"}, "mean coordination number": {"bar": "missed, with an error in a change of 13% (15% among films), against a bar of 10% and 69% for predicting no change", "least_change_taken_as_resolved": "17%"}}}, "atoms_in_the_cell": {"Al": 22, "Hf": 8, "O": 63, "Si": 7}, "density_g_per_cm3": 4.569, "youngs_modulus_gpa": 137.441, "mean_coordination": 4.865, "mean_bond_length_angstrom": 1.863, "formation_energy_ev_per_atom": -3.262, "bulk_modulus_gpa": 119.187, "shear_modulus_gpa": 52.547, "failures": [], "structure_from_the_learned_potential": {"cubic_cell_side_angstrom": 10.558, "positions_angstrom": {"Al": [[6.994, 1.073, 6.767], [4.019, 6.505, 0.27], [0.571, 4.03, 1.564], [5.114, 9.465, 5.433], [8.353, 6.216, 7.628], [6.239, 5.549, 8.959], [2.465, 8.289, 4.186], [9.597, 9.096, 0.789], [10.496, 6.721, 3.407], [3.279, 0.182, 2.713], [2.132, 5.29, 4.093], [3.987, 3.575, 5.446], [3.284, 5.02, 7.762], [8.069, 0.544, 2.903], [0.388, 4.629, 6.365], [2.802, 8.464, 7.066], [5.142, 1.45, 4.25], [9.817, 1.787, 0.819], [0.837, 9.901, 9.127], [1.493, 8.319, 1.556], [5.832, 10.031, 2.368], [8.004, 8.506, 4.621]], "Hf": [[1.335, 2.362, 3.949], [5.145, 6.48, 5.816], [9.628, 1.645, 7.962], [1.461, 6.492, 9.361], [8.838, 5.538, 0.577], [5.236, 4.66, 2.8], [3.803, 1.227, 7.738], [1.722, 2.684, 9.365]], "O": [[6.923, 8.946, 9.274], [2.13, 0.549, 8.597], [5.33, 3.195, 4.313], [8.247, 2.245, 6.308], [4.0, 1.793, 5.863], [4.631, 4.639, 6.692], [5.854, 1.654, 7.997], [8.127, 2.366, 9.04], [6.466, 8.281, 5.529], [10.367, 8.152, 2.196], [2.486, 7.376, 0.417], [2.277, 9.371, 2.785], [0.036, 1.396, 9.803], [1.815, 6.984, 3.209], [7.444, 9.463, 3.226], [3.989, 8.063, 4.971], [8.917, 1.68, 3.833], [2.212, 3.783, 5.302], [0.07, 10.463, 7.259], [4.368, 6.038, 1.841], [9.389, 3.549, 0.71], [8.155, 7.78, 0.69], [4.634, 10.159, 3.763], [0.388, 3.032, 7.767], [5.707, 6.817, 10.146], [9.508, 9.279, 5.094], [4.348, 0.412, 1.381], [3.033, 3.164, 7.933], [10.313, 6.524, 10.211], [10.413, 3.218, 5.206], [5.895, 3.921, 9.351], [8.051, 10.535, 7.58], [7.971, 5.65, 9.323], [6.4, 1.131, 2.797], [1.626, 8.369, 8.436], [10.146, 5.442, 2.215], [6.151, 1.608, 0.02], [3.169, 1.693, 3.475], [9.361, 5.13, 6.861], [3.631, 6.908, 7.188], [3.902, 5.346, 4.372], [3.588, 1.991, 10.059], [6.138, 0.439, 5.452], [5.734, 8.811, 1.155], [3.476, 5.585, 9.434], [8.206, 4.17, 4.325], [0.533, 2.196, 1.998], [4.74, 3.183, 1.588], [8.703, 6.884, 4.009], [0.855, 0.603, 4.815], [0.842, 9.484, 0.353], [1.522, 5.403, 7.636], [1.357, 4.238, 10.526], [8.988, 0.279, 1.376], [9.5, 9.493, 9.486], [0.616, 5.819, 4.912], [6.551, 6.174, 7.339], [6.338, 5.867, 4.263], [4.042, 9.792, 6.932], [8.719, 7.913, 7.531], [1.789, 4.141, 2.831], [1.574, 8.821, 5.679], [7.33, 5.273, 2.108]], "Si": [[8.301, 9.159, 8.42], [6.668, 8.112, 0.085], [4.678, 1.872, 0.68], [0.281, 9.95, 5.702], [8.881, 2.85, 4.908], [6.556, 2.477, 9.286], [7.796, 5.558, 3.666]]}}, "structure_relaxed_by_dft": {"cubic_cell_side_angstrom": 10.545, "positions_angstrom": {"Al": [[6.986, 1.083, 6.757], [4.02, 6.493, 0.27], [0.557, 4.038, 1.559], [5.116, 9.453, 5.431], [8.338, 6.202, 7.613], [6.218, 5.542, 8.949], [2.473, 8.267, 4.18], [9.59, 9.081, 0.785], [10.478, 6.717, 3.412], [3.256, 0.187, 2.724], [2.13, 5.286, 4.089], [3.991, 3.57, 5.44], [3.282, 5.017, 7.741], [8.057, 0.539, 2.894], [0.385, 4.612, 6.366], [2.792, 8.44, 7.077], [5.135, 1.45, 4.245], [9.799, 1.788, 0.818], [0.847, 9.871, 9.117], [1.491, 8.304, 1.557], [5.813, 10.017, 2.377], [8.001, 8.495, 4.613]], "Hf": [[1.334, 2.369, 3.939], [5.146, 6.476, 5.804], [9.618, 1.628, 7.958], [1.454, 6.443, 9.38], [8.816, 5.536, 0.573], [5.232, 4.659, 2.798], [3.79, 1.224, 7.723], [1.713, 2.696, 9.349]], "O": [[6.912, 8.945, 9.259], [2.114, 0.557, 8.59], [5.338, 3.194, 4.313], [8.247, 2.247, 6.303], [3.996, 1.788, 5.85], [4.641, 4.626, 6.687], [5.84, 1.66, 7.98], [8.116, 2.352, 9.033], [6.472, 8.274, 5.527], [10.352, 8.14, 2.197], [2.482, 7.354, 0.423], [2.273, 9.352, 2.789], [0.037, 1.417, 9.794], [1.811, 6.968, 3.202], [7.426, 9.449, 3.225], [4.007, 8.045, 4.943], [8.915, 1.661, 3.833], [2.211, 3.774, 5.289], [0.074, 10.434, 7.245], [4.371, 6.052, 1.848], [9.375, 3.547, 0.708], [8.141, 7.776, 0.692], [4.619, 10.154, 3.769], [0.391, 3.022, 7.735], [5.702, 6.813, 10.135], [9.515, 9.256, 5.07], [4.319, 0.414, 1.387], [3.026, 3.158, 7.912], [10.291, 6.558, 10.224], [10.406, 3.22, 5.184], [5.89, 3.916, 9.36], [8.043, 10.524, 7.56], [7.958, 5.64, 9.306], [6.388, 1.131, 2.792], [1.633, 8.344, 8.443], [10.114, 5.434, 2.224], [6.131, 1.588, 0.018], [3.172, 1.709, 3.471], [9.333, 5.106, 6.841], [3.608, 6.88, 7.155], [3.9, 5.326, 4.37], [3.565, 2.0, 10.051], [6.137, 0.439, 5.443], [5.714, 8.813, 1.152], [3.496, 5.574, 9.416], [8.197, 4.151, 4.285], [0.542, 2.199, 1.983], [4.734, 3.182, 1.587], [8.689, 6.879, 4.001], [0.877, 0.595, 4.803], [0.846, 9.477, 0.359], [1.512, 5.382, 7.635], [1.337, 4.288, 10.495], [8.978, 0.277, 1.371], [9.494, 9.493, 9.47], [0.618, 5.814, 4.914], [6.538, 6.177, 7.335], [6.335, 5.852, 4.264], [4.036, 9.767, 6.926], [8.715, 7.896, 7.522], [1.781, 4.147, 2.82], [1.588, 8.802, 5.676], [7.308, 5.275, 2.093]], "Si": [[8.294, 9.15, 8.404], [6.654, 8.11, 0.085], [4.662, 1.869, 0.682], [0.297, 9.926, 5.691], [8.872, 2.846, 4.899], [6.543, 2.467, 9.277], [7.79, 5.551, 3.653]]}}, "run_times": ["melt and quench on the learned potential PET-MAD-S 1.6 (with VASP's single points, to correct its pressure), 6 runs (97 to 100 atoms): 2,872 to 7,559 s each on 4 vCPUs (AMD EPYC, Intel Xeon).", "r²SCAN+rVV10 relaxation in VASP, 6 runs (97 to 100 atoms): 228 to 425 s each on 16 vCPUs (AMD EPYC, Intel Xeon).", "r²SCAN response to a field in VASP, 4 runs (97 to 100 atoms): 950 to 1,781 s each on 16 vCPUs (AMD EPYC).", "r²SCAN+rVV10 force constants in VASP, 4 runs (97 to 100 atoms): 400 to 980 s each on 16 vCPUs (AMD EPYC).", "r²SCAN+rVV10 elastic constants in VASP, 6 runs (97 to 100 atoms): 679 to 966 s each on 16 vCPUs (AMD EPYC, Intel Xeon).", "HSE06 levels in VASP, 4 runs (97 to 100 atoms): 111 to 189 s each on 16 vCPUs (AMD EPYC, Intel Xeon).", "r²SCAN optical spectrum in VASP, 4 runs (97 to 100 atoms): 447 to 600 s each on 16 vCPUs (AMD EPYC, Intel Xeon)."]}